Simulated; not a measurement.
{"formula": "BaFe2Se3", "space_group": "Pmc2_1", "property": "sound speeds, the Debye temperature, and rough estimates of the thermal conductivity", "method": {"name": "Christoffel's equation for sound, starting from the crystal as relaxed in LAK", "program": "VASP 6.6.1", "in_general": "The elastic constants, from strained cells in the ground state's own method, give the speeds and the Debye temperature. Cahill's model gives the conductivity of a glass, and Slack's formula a rough one for the crystal, with no scattering calculated and the anharmonicity guessed from Poisson's ratio. In our test on 51 measured crystals, with r²SCAN's elastic constants, Slack's was typically off by a factor of 2.6, either way. The ground state's own program gives the stresses. Our own scripts fit the elastic constants to them, and apply the published formulas."}, "values": {"longitudinal_sound_speed_of_a_polycrystal_in_km/s": null, "shear_sound_speed_of_a_polycrystal_in_km/s": null, "Debye_mean_of_the_sound_speeds_in_km/s": null, "highest_sound_speed_in_any_direction_in_km/s": null, "lowest_sound_speed_in_any_direction_in_km/s": null, "acoustic_impedance_of_a_polycrystal_in_MRayl": null, "Debye_temperature_from_the_elastic_constants_in_K": null, "least_lattice_thermal_conductivity_at_300_K_by_Cahill's_model_in_W/(m_K)": null, "lattice_thermal_conductivity_at_300_K_by_Slack's_formula_in_W/(m_K)": null}, "structure": {"cell": {"a": 5.463, "b": 9.385, "c": 12.657}, "sites": [["Ba", "2a", 0, 0.2229, 0], ["Ba", "2b", 0.5, 0.2634, 0.3571], ["Fe", "4c", 0.2666, 0.117, 0.6734], ["Fe", "4c", 0.2672, 0.4007, 0.6992], ["Se", "2a", 0, 0.0606, 0.2624], ["Se", "2a", 0, 0.2795, 0.5693], ["Se", "2a", 0, 0.4884, 0.3332], ["Se", "2b", 0.5, 0.0002, 0.0342], ["Se", "2b", 0.5, 0.2353, 0.8217], ["Se", "2b", 0.5, 0.4134, 0.1067]], "relaxed_in": "LAK", "starting_structure": "a measured one from the Crystallography Open Database"}, "notes_on_the_results": {"notes": ["Sound, from the elastic constants by VASP's LAK: not settled, since a strained cell's calculation failed."]}, "run_times": {"this_calculation": ["The learned potential PET-OMat, finite-difference Hessian to precondition DFT's relaxation (48 atoms): 15 s on 4 vCPUs (Intel Xeon).", "VASP, LAK relaxation in a fixed cell for the elastic constants, unfinished (48 atoms, 3×3×3 k-mesh, spin-polarised): 10 h on 32 vCPUs (AMD EPYC).", "Together these used 320 vCPU-hours."]}}